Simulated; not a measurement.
{"formula": "Ni8GeP2", "space_group": "Immm", "property": "orbital make-up of the electronic states", "method": {"name": "r²SCAN, with Löwdin's projections of the states", "program": "our DFT code", "known_error": "In our tests on 61 crystals, our DFT code and VASP agreed within 0.05 eV on a centre and 1 point on a share nine times in ten, but another choice of orbitals often changes a share by 10 to 60% of itself, and typically moves a centre by 0.1 eV, or by 0.3 for an early metal's d and 0.7 for a metal's p."}, "notes": ["Our DFT code projects the states on free atoms' orbitals, made orthogonal by Löwdin's method, and our own script averages over energy, so counts and shares are approximate.", "A shell's centre is the mean energy of the middle 80% of its filled states, over all its element's atoms, and its marks are the means around their 10% and 90% points. Its count includes its share of the bonds, so a formally empty shell has one too.", "Energies are from the Fermi level, and states are counted down to −12 eV, or −17 for Ge 4s, Ge 4p and P 3p. A shell may have gaps between its marks, so its centre is a mean and needn't be a level. Weight in a distant band can pull a mark far out, and the centre too.", "Densities of states are of both spins, and are converged to about 5%, except beside narrow peaks and in dips. Those at the Fermi level are averaged over about 0.1 eV, so beside a steep edge they take in its tail.", "The rest of the states lies in shells that aren't named, such as most elements' outer s, or in no orbital, as between the atoms. Most metals' empty p shells aren't projected on, so their neighbours' counts and shares take in part of that weight."], "structure": {"cell": {"a": 3.537, "b": 6.296, "c": 10.792}, "sites": [["Ni", "4g", 0, 0.3046, 0], ["Ni", "4i", 0, 0, 0.1453], ["Ni", "8l", 0, 0.2189, 0.3324], ["Ge", "2b", 0, 0.5, 0.5], ["P", "4j", 0.5, 0, 0.3222]], "relaxed_in": "r²SCAN", "starting_structure": "a calculated one from the Alexandria database"}, "values": {"filled_shells": {"Ni 3d": {"electrons_per_atom": 8.9, "centre_eV": -2.28, "lower_mark_eV": -4.4, "upper_mark_eV": -0.8}, "Ge 4s": {"electrons_per_atom": 1.4, "centre_eV": -10.35, "lower_mark_eV": -11.5, "upper_mark_eV": -5.3}, "Ge 4p": {"electrons_per_atom": 3.2, "centre_eV": -5.01, "lower_mark_eV": -7.5, "upper_mark_eV": -2.3}, "P 3p": {"electrons_per_atom": 3.8, "centre_eV": -6.03, "lower_mark_eV": -7.8, "upper_mark_eV": -2.4}}, "states_at_the_fermi_level_per_eV_per_atom": 0.6, "mean_states_per_eV_per_atom_in_ranges_from_the_fermi_level": {"−1.5 to 0 eV": 1.38, "−0.3 to 0 eV": 0.53, "0 to 0.3 eV": 0.59, "0 to 1.5 eV": 0.43}, "shares_at_the_fermi_level_percent": {"Ni 3d": 75, "P 3p": 11, "Ge 4p": 5, "Ge 4s": 1, "the rest": 9}, "states_at_the_fermi_level_per_eV_per_atom_of_its_element": {"Ni 3d": 0.62, "Ge 4s": 0.036, "Ge 4p": 0.32, "P 3p": 0.35}}, "ground_state": {"method": "r²SCAN", "program": "our DFT code", "energy_above_hull_meV_per_atom": 68, "magnetic_order": "none"}, "notes_on_the_results": {"notes": ["Within 1.5 eV of the Fermi level the density of states, per eV and atom and averaged over about 0.1 eV, is highest (2.69) at −1.40 eV. It stays above half of that from −2.53 to −1.02 eV, which reaches beyond those 1.5 eV. Within 1.5 eV of the Fermi level it is lowest (0.32) at +1.15 eV."]}, "run_times": {"this_property": ["Our DFT code, r²SCAN single point with density of states (11 atoms, 11×11×11 k-mesh, 20×20×20 k-mesh for the density of states): 2.6 min on 16 vCPUs (Intel Xeon)."]}}